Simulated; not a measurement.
{"formula": "Cd4TeSeS2", "space_group": "I-42m", "property": "point defect", "of": {"defect": "Fe on Cd's site"}, "method": {"name": "HSE06 supercell at one k-point, with the atoms held where r²SCAN+rVV10 left them after a search in PBEsol, and corrected for its size", "program": "VASP 6.6.1, with our DFT code for the band gap and the permittivities, and pydefect 0.10.1 for the correction", "known_error": "Twelve levels of V to Ni in five semiconductors, none an oxide or halide, lay 0.2 eV too near the valence band on average and up to 0.75."}, "notes": ["Charges from +4 to −4 were calculated, in a supercell of 48 atoms whose images lie 11.4 Å apart. There, at one mean-value k-point, away from Γ, VASP relaxed 50 defect structures with PBEsol, and then, with r²SCAN+rVV10, the best at each charge that the defect held. A relaxation stops, often at its first step in the second functional, once it is predicted to gain under 4 meV more in the first or 8 meV in the second, and that gain is counted. One that runs out of steps may have up to 50 meV left. The size correction (after Kumagai and Oba) uses a static permittivity of 9.8.", "Where Fe has a partly filled d or f shell, its levels are less sure, since its structures and spins come from semilocal functionals, and a hybrid too can misplace such a shell.", "An electron that might trap itself beside it wasn't sought. Only the nearest neighbours are listed, so longer bonds may be left out.", "The remaining notes are on the crystal's structure and ground state.", "Without spin–orbit coupling, a narrow gap in r²SCAN+rVV10 of a compound of Sb, Te, Hg or Tl can be too wide as well as too narrow.", "With spin–orbit coupling a gap in r²SCAN+rVV10 is usually too narrow, so it needn't be nearer the real one than the gap without."], "structure": {"cell": {"a": 6.09, "c": 12.104}, "sites": [["Cd", "8i", 0.2392, 0.2392, 0.3644], ["Te", "2a", 0, 0, 0], ["Se", "2b", 0, 0, 0.5], ["S", "4d", 0, 0.5, 0.25]], "relaxed_in": "r²SCAN+rVV10", "starting_structure": "a calculated one from the Alexandria database"}, "values": {"host_band_gap_eV": 1.59, "stable_charges": [1, 0], "transition_levels": [{"charges": "+1/0", "above_valence_band_eV": 0.29, "below_conduction_band_eV": 1.3}]}, "ground_state": {"method": "r²SCAN+rVV10", "program": "our DFT code", "energy_above_hull_meV_per_atom": 24, "magnetic_order": "none"}, "notes_on_the_results": {"notes": ["VASP then ran HSE06 on six of the defect's structures and on the perfect cell, with the atoms held. Those are the states that were stable in r²SCAN or might become so, with any other spin that lay lowest in PBEsol but that neither of the two could hold, and the hybrid hasn't tested any other charge. The valence-band top is the perfect cell's highest level, moved by r²SCAN's step from its k-point to the true top, and the gap of 1.6 eV is HSE06's by our DFT code. These values leave out spin–orbit coupling, which narrows the ground state's gap by 0.14 eV.", "As the Fermi level rises through the gap, the defect's charge goes from +1 to 0. (+1/0) lies 0.29 eV above the valence-band top and 1.30 eV below the conduction-band bottom. No negative state was found to be stable in the gap.", "Counting from the valence-band top, the study from r²SCAN+rVV10's energies, in the same gap, has (+1/0) at 0.75 eV.", "At a charge of 0, with four unpaired electrons and 96% of the atoms' spin on one Fe, it has 2 S at 2.34 Å, 1 Se at 2.48 Å and 1 Te at 2.67 Å, where Cd had 2 S at 2.56 Å, 1 Se at 2.63 Å and 1 Te at 2.78 Å. At a charge of +1, with five unpaired electrons and 86% of the atoms' spin on one Fe, it has 2 S at 2.30 Å, 1 Se at 2.40 Å and 1 Te at 2.59 Å, where Cd had 2 S at 2.56 Å, 1 Se at 2.63 Å and 1 Te at 2.78 Å.", "In HSE06 some of the charge is in a band at a charge of +4, +2, −3 and −4, so those are left out."]}, "run_times": {"this_property": ["Our DFT code, r²SCAN single point, 2 runs (8 atoms): 6 s (75 k-points) and 24 s (200 k-points) on 4 vCPUs.", "Our DFT code, r²SCAN single point with band energies, 3 runs (8 atoms, 75 k-points): from 10 s (bands at 4 k-points) to 15 s (bands at 3 k-points) on 4 vCPUs (Intel Xeon), summing to 36 s.", "Our DFT code, HSE06 single point (8 atoms, 75 k-points): 44 s on 16 vCPUs (AMD EPYC).", "Our DFT code, r²SCAN DFPT Γ-point phonons, permittivity and Born charges with their ground state (8 atoms, 5×5×5 k-mesh, 8×8×8 k-mesh for the density and further k-points of its own for the field's response): 2.3 min on 16 vCPUs (AMD EPYC).", "pydefect, finite-size charge corrections, 66 runs: 2 to 3 s each on 4 vCPUs, summing to 2.6 min.", "Its runs, timed or not, include those on the perfect crystal, and the semilocal search for the defect's structures."]}}